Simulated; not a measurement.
{"formula": "MgRhF5", "space_group": "C2/c", "property": "relaxed structure and formation energy", "method": {"name": "r²SCAN", "program": "dft", "known_error": "On oxides and halides in our tests, it missed measured formation enthalpies by 0.07 eV per atom and volumes by 1% on average. Its competing phases and elements may have used any of our builds. Put on one zero, their energies agreed within 0.13 meV per atom in nine of ten, but about one magnetic run in fifty ended in another state."}, "notes": ["The hull is built from a list of measured and predicted phases of these elements, in the same method. Most of those were relaxed by a learned potential and then loosely by DFT, which in a few left the potential's cell as it was.", "In our tests the cohesive energies of 22 transition metals missed by 0.4 eV per atom on average, and a compound carries its elements' errors in proportion.", "A label such as F1 counts that element's sites, in the structure's order.", "The formation energy is relative to hcp Mg, fcc Rh and F₂ molecules.", "In our tests on compounds of Rh, Ir, Pd, Pt or Au with oxygen or a halogen, the gap in r²SCAN was typically 30 to 50% narrower than HSE06's, which may itself be too wide."], "caution": "Some of these results are doubtful; see the notes after them.", "values": {"formation_energy_eV_per_atom": -2.562, "energy_above_hull_meV_per_atom": 117, "cohesive_energy_eV_per_atom": 4.21, "band_gap_eV": 1.75, "gap_is_direct": true, "least_direct_gap_eV": 1.75, "density_g_per_cm3": 4.11, "volume_Å3_per_atom": 12.83, "magnetic_order": "none", "dimensions_of_bonding": 3, "is_polar": false, "nearest_neighbours_Å": {"Mg–F": 1.9, "Rh–F": 1.97}, "neighbours": {"Mg": "4 F at 1.90 Å [MgF₄ tetrahedron, angles 103 to 122°]", "Rh": "6 F (2 at 1.97, 2 at 1.98 and 2 at 2.00 Å) [RhF₆ octahedron, angles 83 to 97°]", "F1": "2 Rh at 2.00 Å (131° apart)", "F2": "1 Mg at 1.90 Å and 1 Rh at 1.97 Å", "F3": "1 Mg at 1.90 Å and 1 Rh at 1.98 Å"}, "shortest_distances_of_other_pairs_Å": {"Mg–Rh": 3.29, "Rh–Rh": 3.64, "Mg–Mg": 3.75}, "lowest_mixture_of_other_formulas": [{"formula": "RhF3", "space_group": "R-3c", "share_of_atoms": 0.571, "formation_energy_eV_per_atom": -1.811, "structure_is_from": "the Materials Project"}, {"formula": "MgF2", "space_group": "P4_2/mnm", "share_of_atoms": 0.429, "formation_energy_eV_per_atom": -3.835, "structure_is_from": "the Materials Project"}], "energy_above_that_mixture_meV_per_atom": 117}, "structure": {"cell": {"a": 5.179, "b": 10.076, "c": 7.27, "beta": 108.71}, "sites": [["Mg", "4e", 0, 0.272, 0.25], ["Rh", "4a", 0, 0, 0], ["F", "4e", 0, 0.9174, 0.25], ["F", "8f", 0.1988, 0.1556, 0.1398], ["F", "8f", 0.1746, 0.3868, 0.4612]], "relaxed_in": "r²SCAN", "before_relaxation": {"source": "a calculated one from the Alexandria database", "space_group": "C2/c", "cell": {"a": 6.526, "b": 9.582, "c": 7.369, "beta": 110.53}, "sites": [["Mg", "4e", 0, 0.3047, 0.25], ["Rh", "4a", 0, 0, 0], ["F", "4e", 0, 0.9148, 0.25], ["F", "8f", 0.1373, 0.1783, 0.1289], ["F", "8f", 0.2038, 0.4138, 0.4472]]}}, "notes_on_the_results": {"notes": ["DFT reaches this structure both by itself and after a learned potential has taken the relaxation's first steps. No distortion of lower symmetry was looked for, except any that an order of spins or orbitals brings, so the crystal may be unstable against one.", "The crystal's relaxation moved far from the starting structure.", "Through its 4 F, Mg shares corners with 4 Rh. Through its 6 F, Rh shares corners with 4 Mg and 2 Rh (Rh–F–Rh 131°).", "Another structure of this formula, one built by analogy with a form of MgCoF₅, in space group C2/c too but with its atoms arranged differently, lies 38 meV per atom below the crystal. That structure has a formation energy of −2.600 eV per atom and 12.5 Å³ per atom, and is listed with 14 atoms in its primitive cell. On its own mesh of k-points, that structure's gap is 1.5 eV in r²SCAN.", "No moments survive from a start with parallel spins.", "The band gap is direct, at the zone-boundary point k = (0, 1, 0). Here k is in the reciprocal axes of the conventional cell."]}, "run_times": {"relaxation_and_ground_state": ["The learned potential PET-MAD, first guess at the structure, which DFT may not use (14 atoms): 18 s on 4 vCPUs (AMD EPYC).", "r²SCAN single point, 2 runs (14 atoms, spin-polarised): 14 s (45 k-points) and 16 s (60 k-points) on 4 vCPUs (AMD EPYC).", "r²SCAN single point (14 atoms, 245 k-points): 6 s on 16 vCPUs (AMD EPYC).", "r²SCAN relaxation (14 atoms, 60 k-points, 7 steps): 8 s on 16 vCPUs (AMD EPYC).", "r²SCAN relaxation, 2 runs (14 atoms): 11 s (40 k-points, 2 steps) and 20 s (30 k-points, 11 steps) on 4 vCPUs (AMD EPYC).", "r²SCAN single point with band energies (14 atoms, 60 k-points, bands at 128 k-points): 10 s on 16 vCPUs (AMD EPYC).", "r²SCAN single point with band energies (14 atoms, 60 k-points, bands at 23 k-points): 11 s on 4 vCPUs (AMD EPYC).", "Together these used 12 vCPU-minutes."]}}